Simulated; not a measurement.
{"formula": "Ta5N6", "space_group": "P6_3/mcm", "property": "Bader charges", "method": {"name": "r²SCAN, with Bader's analysis of the density", "program": "our DFT code", "known_error": "In our tests on over 100 crystals, our DFT code's and VASP's mean charges of an element differed by 0.01 e in the median, and by about 0.3 e at most, in perchlorates, where our DFT code's match a calculation with all the electrons."}, "notes": ["Sites are numbered by element in the order of the structure's list, and are given only where an element's atoms differ by 0.05 e or more.", "A Bader charge is not an oxidation state: in a salt it's usually smaller, and in an alloy it also counts how the atoms share the space.", "Our own script averages the atoms' charges, and gives any maximum of the density on a bond between two like atoms of a non-metal or metalloid to those atoms.", "Electrons between the atoms, as in an electride, count as an atom's unless the density has a maximum there.", "The values leave out spin–orbit coupling."], "values": {"mean_charges_e": {"Ta": 2.06, "N": -1.71}, "charges_of_unlike_sites_e": {"Ta1": 2.38, "Ta2": 1.84}, "mean_basin_volumes_Å3": {"Ta": 10.8, "N": 11.2}}, "structure": {"cell": {"a": 5.185, "c": 10.421}, "sites": [["Ta", "4d", "1/3", "2/3", 0], ["Ta", "6g", 0.3241, 0, 0.25], ["N", "12k", 0.3415, 0, 0.6214]], "relaxed_in": "r²SCAN", "starting_structure": "a measured one from the Crystallography Open Database"}, "ground_state": {"method": "r²SCAN", "program": "our DFT code", "energy_above_hull_meV_per_atom": 18, "magnetic_order": "none"}, "run_times": {"this_property": ["Our DFT code, r²SCAN single point with Bader charges (22 atoms, 500 k-points): 17 s on 16 vCPUs (AMD EPYC)."]}}